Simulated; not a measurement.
{"formula": "Ag6Zn2Ga3", "space_group": "R-3m", "property": "electric field gradients and quadrupole couplings", "method": {"name": "r²SCAN", "program": "dft", "known_error": "In our tests on 74 crystals, 83 quadrupole couplings of various elements lay typically 10% from the measured ones, and within 25% four times in five, though small ones can be far off."}, "notes": ["The gradients are for atoms at rest. Vzz is the tensor's principal value of largest size. A coupling is the size of eQVzz/h, for the isotope's tabulated quadrupole moment Q (Stone, IAEA, INDC(NDS)-0833, 2021). A site's number counts its element's sites in the structure's order."], "caution": "Some of these results are doubtful; see the notes after them.", "structure": {"cell": {"a": 2.919, "c": 74.188}, "sites": [["Ag", "6c", 0, 0, 0.0921], ["Ag", "6c", 0, 0, 0.1827], ["Ag", "6c", 0, 0, 0.364], ["Zn", "6c", 0, 0, 0.4548], ["Ga", "3a", 0, 0, 0], ["Ga", "6c", 0, 0, 0.272]], "relaxed_in": "r²SCAN", "starting_structure": "a calculated one from the Alexandria database"}, "values": {"sites": {"Ag1": {"Vzz_1e21_V_per_m2": null}, "Ag2": {"Vzz_1e21_V_per_m2": 1.02, "asymmetry": 0.0}, "Ag3": {"Vzz_1e21_V_per_m2": -0.35, "asymmetry": 0.0}, "Zn": {"Vzz_1e21_V_per_m2": -2.93, "asymmetry": 0.0, "isotope": "67Zn", "quadrupole_coupling_size_MHz": 8.63, "highest_NQR_line_MHz": 2.59}, "Ga1": {"Vzz_1e21_V_per_m2": -3.68, "asymmetry": 0.0, "Vzz_axis": "along c", "isotope": "69Ga", "quadrupole_coupling_size_MHz": 15.2, "highest_NQR_line_MHz": 7.62}, "Ga2": {"Vzz_1e21_V_per_m2": -3.67, "asymmetry": 0.0, "Vzz_axis": "along c", "isotope": "69Ga", "quadrupole_coupling_size_MHz": 15.2, "highest_NQR_line_MHz": 7.6}}}, "ground_state": {"method": "r²SCAN", "program": "dft", "energy_above_hull_meV_per_atom": 56, "magnetic_order": "none"}, "notes_on_the_results": {"notes": ["In 10²¹ V/m², Vzz comes out as +0.26 (asymmetry 0.00) at Ag1. That isn't given as a value, since it changes much with the k-points.", "By Löwdin's projections, Ga1's p orbital along the axis of Vzz holds 0.93 electrons, and the two across it 0.67 each on average; Ga2's p orbital along the axis of Vzz holds 0.95 electrons, and the two across it 0.67 each on average. These counts move charge from anions to cations, so they compare only between sites with like neighbours, and to about 0.03 electron. In our tests such counts followed large changes of a gradient, but not always those of about 10%.", "At Ag2, Ag3 and Zn, a coarser mesh of k-points may change the gradient by up to a quarter, or by 0.04 × 10²¹ V/m² where it is small."]}, "run_times": {"this_property": ["r²SCAN single point with electric field gradients (11 atoms, 1,156 k-points): 14 s on 16 vCPUs (AMD EPYC).", "r²SCAN single point with electric field gradients (11 atoms, 625 k-points): 40 s on 4 vCPUs (Intel Xeon).", "r²SCAN single point (11 atoms, 625 k-points): 55 s on 4 vCPUs (Intel Xeon).", "Together these used 10 vCPU-minutes."]}}